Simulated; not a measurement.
{"formula": "CrN", "space_group": "Cmcm", "property": "magnetocrystalline anisotropy and orbital moments", "method": {"name": "r²SCAN with spin–orbit coupling, in the projected form, by second variation, without the spins' canting", "program": "dft", "known_error": "On insulators with first-row d³ or high-spin d⁵ ions in our tests, it missed the measured anisotropy by up to 0.35 meV per magnetic atom. On eight of those in the DFT code, second variation missed by up to 0.13 meV, which was half of that crystal's measured value, and gave the wrong sign for one with a tiny anisotropy. r²SCAN has no unique form for spins that can tilt. On 60 random magnets with small cells, in the DFT code but with older PAW data and coarser k-meshes, the spin–orbit part in its multicollinear form, which we trust less, differed from the projected form's by a median of 21%, and had the other sign for 6."}, "notes": ["These values belong to the calculated collinear order, which may well not be the real one, and another order would have others.", "The anisotropy is for 0 K, and includes the dipolar energy. We haven't tested the orbital moments against measurements.", "The remaining notes are on the crystal's structure and ground state.", "The crystal's structure is within 0.1 Å of space group P6_3/mmc.", "r²SCAN can choose the wrong magnetic order, or give one to a crystal that really has none."], "caution": "Some of these results are doubtful; see the notes after them.", "structure": {"cell": {"a": 2.844, "b": 4.992, "c": 4.983}, "sites": [["Cr", "4a", 0, 0, 0], ["N", "4c", 0, 0.3297, 0.25]], "relaxed_in": "r²SCAN", "starting_structure": "a calculated one from the Open Quantum Materials Database"}, "values": {"anisotropy_constant_MJ_per_m3": 0.064, "anisotropy_energy_meV_per_magnetic_atom": 0.0071, "easy_axis": "b", "hard_axis": "c", "direction_is_clear_of_the_known_error": false, "orbital_moments_μB": {"spins along b": {"Cr": -0.016}, "spins along a": {"Cr": -0.016}}}, "ground_state": {"method": "r²SCAN", "program": "dft", "energy_above_hull_meV_per_atom": 22, "magnetic_order": "antiferromagnetic"}, "notes_on_the_results": {"notes": ["In the calculated order, spins are opposed in all of the Cr–Cr pairs at 2.49 Å and in all at 2.84 Å. The real crystal's pattern can be another.", "Spin–orbit coupling is added to the collinear state by second variation. In r²SCAN the spin moments within atomic spheres are Cr ±2.19 μB. Without spin–orbit coupling, and on a rough k-mesh, the gap is about 1.3 eV.", "The easiest direction comes out as b. Spins along a cost 0.0071 meV per magnetic atom more, and along c, the hardest, 0.0793. The barrier between the first two is K = 0.064 MJ/m³. K is less than semilocal functionals usually miss by in an insulator, so which direction is easier isn't settled.", "In meV per magnetic atom, the energy along a less that along b is made of −0.0125 from spin–orbit coupling in second variation and +0.0196 from the dipolar fields between the atoms (without a sample's shape). Half the change in each element's spin–orbit energy is Cr −0.0124, N −0.0002. That splits what two elements cause together equally between them, and would add up to the first part if second order were exact.", "Orbital moments are means over a site's atoms, projected on orthogonalised (Löwdin) atomic orbitals, in second variation, and positive where parallel to the atom's spin.", "The dipolar part is summed over the spin density of the run without spin–orbit coupling. It leaves out each atom's field on itself, taking an atom to be all the points that lie nearest to it. With touching spheres as the atoms, it would be +0.0186 meV per magnetic atom, in place of +0.0196.", "In its projected form, r²SCAN sees the spin density only along the direction that is being tested, so a tilt of the spins away from that direction has no exchange field. Symmetry lets the spins cant when they lie along some of these directions. The projected form leaves out the energy of that canting, which can exceed the whole anisotropy, and reverse its sign. Second variation in the multicollinear form, which includes canting but can also give an ion a false anisotropy, above all one of spin ½, would make the whole energy along a less that along b +0.0092 meV per magnetic atom, in place of +0.0071.", "The finest k-mesh has 512 points, with a smearing of 0.05 eV. The directions are compared by their free energies at that smearing. The PAW data and the cutoff, of 561 eV, are the defaults of the DFT code.", "The remaining notes are on the crystal's structure and ground state.", "The crystal's relaxation began in space group Pnma with 8 atoms in the primitive cell, and ended within 0.03 Å of the higher symmetry of space group Cmcm.", "The crystal lies 22 meV per atom above another structure of this formula, a measured one (COD 9016422) in space group Fm-3m.", "In its magnetic order, a distortion shifts atoms by up to 0.06 Å, which is averaged out in the structure that is given.", "Without a U, the gap in r²SCAN of a compound with moments on an open d shell can be several times too narrow."]}, "run_times": {"this_property": ["r²SCAN single point (16 atoms, 64 k-points, spin-polarised): 10 s on 4 vCPUs (Intel Xeon).", "NumPy and SciPy, dipolar sum over the spin density: 6 s on 4 vCPUs (Intel Xeon).", "r²SCAN single point with force-theorem magnetic anisotropy, continued from the converged state, 3 runs (16 atoms, 64 k-points, spin-polarised): from 40 s to 2.3 min (512-point k-mesh for the non-self-consistent bands) on 4 vCPUs (Intel Xeon), summing to 5.1 min.", "Together these used 21 vCPU-minutes."]}}